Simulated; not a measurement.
{"material": "amorphous SiO₂/largely crystalline HfO₂ with an oxide layer of 75% Ba and 25% Sc", "family": "dipole layers between amorphous silica and largely crystalline hafnia", "design": {"dopant": "Ba", "codopant": "Sc", "share": 25}, "added_cations_1e14_per_cm2": {"Ba": 5.44, "Sc": 1.81}, "method": "Learned potentials made this structure. NEP89 quenched the two films, and PET-MAD relaxed them, and then, with every mass set to 25 u, melted the middle of the stack at 5000 K, held it at 3200 K for 4.5 ps, cooled it to 1400 K in 9 ps and then to 100 K, and relaxed it. r²SCAN at 500 eV (PAW, Γ point, dipole correction) then relaxed it for up to 12 steps, towards 0.12 eV/Å. Atoms tagged 0 stayed where the potentials put them, and those tagged 2 moved as one body. The undoped stacks' and crystalline oxides' values were calculated beforehand in the DFT code, with the same PAW files. A threshold shift is the vacuum step of a blank, which is the same stack with a layer of HfO₂, less this stack's.", "check_against_measurements": "This method missed its check: for six elements, differences between mean shifts were 0.32 V off, where 0.25 was allowed and predicting no change gives 0.44. That supports a large change's direction, and not its size. The other quantities are unchecked. No measured shift was compared for Ba. Measured with Sc alone, in other stacks: −0.05 V for a whole film of its oxide, with fixed charge taken out (Adachi et al., ECS Transactions 11(4), 157, 2007).", "limits": "There is no silicon channel, gate metal or fixed charge, and the layer was put at the interface by hand. The potentials have no explicit long-range electrostatics. PET-MAD's energies favour large dipoles more than r²SCAN's do, so it probably exaggerates differences between layers. The slab's free faces can set its gap. The melt's height is fixed by an assumed volume for each oxide, which the added thickness mostly repeats.", "note": "This is one small glass. Its step scatters from glass to glass by 0.6 to 1.2 V, depending on the layer, so only the mean of many is a prediction. A state's shares are as the DFT code divides it among the atoms, and another division would give other shares.", "zero_of_the_shifts": "The blank only adds HfO₂ to HfO₂, which should shift nothing, yet its vacuum step lies 0.26 ± 0.05 V from that of the stack with no layer, for an unknown cause. So the zero of these shifts is unsure by about that much, and those from the blank were mostly more negative than the measured ones.", "threshold_shift_of_all_cells_V": {"mean": -1.13, "standard_error": 0.088, "cells": 126, "mean_from_the_stack_with_no_layer": -0.873}, "r2SCAN": {"vacuum_step_hafnia_less_silica_eV": -0.845, "slab_gap_eV": 4.3, "highest_filled_state_shares": {"O": 0.93, "Si": 0.0, "Hf": 0.02, "Sc": 0.03, "Ba": 0.03}, "lowest_empty_state_shares": {"O": 0.59, "Si": 0.06, "Hf": 0.05, "Sc": 0.05, "Ba": 0.25}, "threshold_shift_V": -0.583, "largest_force_left_eV_per_angstrom": 0.496, "dopants": {"Ba": {"effective_coordination_number": 5.36, "oxygen_bond_angstrom": 2.72, "share_of_its_oxygens_on_Si": 0.5, "share_of_its_oxygens_on_Hf": 0.54}, "Sc": {"effective_coordination_number": 4.66, "oxygen_bond_angstrom": 2.042, "share_of_its_oxygens_on_Si": 0.4, "share_of_its_oxygens_on_Hf": 0.5}}, "Si_O_Si_bridges": 45, "oxygens_on_one_Si": 7, "O_O_bonds": 0}, "structure_from_the_learned_potentials": {"cell_angstrom": [10.5, 10.5, 30.0], "elements": "O Si Si Si O O O Si O O O Si Si O Si O Si Si Si O Si O O Si O O O Si Si O O O O O Si O O Si O O Si O O O O Si O O Si O O O O Si O Si O O O Si Si O O Si O O O O O O O O O O O O O O O Hf O O O Hf O O O Hf O O Hf O Hf O O O O Hf O O O Hf O O Hf O O Hf Hf Hf O O O Hf O Hf O O O O O Hf Hf Hf Hf O O O Hf Hf O O Hf O O O Hf Hf Hf O Hf O O O Sc Ba Sc O Ba O O O O O Ba Ba O O O Ba Ba", "tags": "00111100000110111001000110100110001110100111110011010100111110001101111012212111111212121221211121122221122121122121221212122111122212221121222111111111111111111", "positions_angstrom": [[3.377, 3.662, 6.16], [4.443, 4.417, 7.144], [7.17, 6.576, 9.354], [5.253, 1.785, 11.923], [7.9, 7.026, 12.545], [1.433, 6.316, 12.143], [4.053, 10.207, 8.609], [3.452, 9.07, 7.606], [10.32, 10.194, 5.974], [0.429, 7.787, 7.257], [9.6, 4.135, 7.472], [3.988, 8.313, 12.208], [4.921, 10.098, 10.01], [0.727, 4.237, 5.517], [6.067, 5.235, 15.083], [4.295, 0.666, 11.106], [1.083, 7.78, 11.57], [1.226, 7.245, 8.606], [0.24, 4.218, 8.59], [2.666, 4.425, 13.38], [5.361, 7.169, 7.089], [0.87, 9.965, 8.429], [9.397, 2.346, 5.483], [8.573, 8.155, 11.56], [0.74, 1.346, 10.208], [4.699, 8.564, 6.702], [8.463, 2.04, 10.75], [9.644, 3.925, 5.885], [10.428, 0.563, 9.104], [2.335, 8.769, 12.015], [9.08, 10.433, 9.767], [4.219, 6.012, 7.022], [7.773, 5.666, 8.116], [6.551, 6.678, 6.097], [1.351, 2.245, 11.378], [5.082, 3.134, 11.026], [9.96, 4.038, 9.964], [0.819, 9.331, 6.929], [5.097, 6.382, 15.751], [2.749, 7.837, 8.444], [1.814, 3.294, 6.363], [8.28, 7.588, 10.044], [1.795, 1.306, 12.552], [4.56, 9.218, 13.387], [6.218, 5.191, 13.414], [2.932, 5.581, 12.364], [6.019, 4.172, 6.752], [0.948, 5.666, 8.702], [7.772, 0.469, 10.776], [6.477, 0.011, 9.799], [9.992, 1.498, 7.851], [10.136, 8.246, 12.174], [1.41, 1.772, 5.953], [3.843, 3.869, 10.255], [2.364, 9.515, 6.478], [7.235, 5.285, 6.607], [3.909, 6.827, 12.811], [2.459, 3.107, 10.621], [0.751, 7.83, 10.02], [9.229, 3.347, 11.215], [7.226, 5.569, 12.198], [4.112, 3.984, 8.669], [5.928, 7.349, 8.616], [10.37, 1.303, 6.269], [6.652, 5.7, 10.658], [0.053, 2.995, 12.131], [1.483, 3.366, 7.961], [8.056, 9.658, 11.857], [4.699, 8.643, 10.777], [8.402, 4.416, 12.126], [3.577, 5.327, 10.88], [8.346, 4.826, 5.49], [4.624, 1.802, 13.417], [3.377, 5.397, 22.699], [10.376, 0.146, 22.696], [6.922, 10.36, 19.624], [6.876, 7.924, 22.509], [7.075, 7.42, 19.006], [3.167, 1.056, 18.967], [3.348, 7.546, 20.241], [5.523, 3.892, 20.512], [10.26, 1.791, 18.785], [1.53, 1.724, 20.801], [10.377, 3.923, 24.085], [4.876, 10.258, 16.856], [8.625, 2.629, 24.456], [8.631, 6.698, 20.876], [1.626, 1.259, 22.979], [8.204, 2.434, 16.673], [5.126, 7.881, 24.465], [3.377, 3.921, 24.082], [1.964, 8.952, 19.943], [5.128, 1.258, 22.979], [1.639, 6.624, 20.909], [3.423, 6.635, 18.444], [8.61, 1.576, 20.942], [3.375, 2.67, 22.496], [10.109, 2.911, 20.392], [5.016, 1.359, 20.852], [1.63, 5.069, 24.516], [3.376, 0.143, 22.693], [8.626, 6.515, 22.996], [1.626, 2.629, 24.45], [8.193, 3.89, 19.708], [1.061, 5.346, 18.102], [8.627, 10.326, 24.513], [10.377, 5.399, 22.704], [6.638, 8.6, 20.446], [10.376, 9.178, 24.092], [5.056, 0.244, 18.731], [5.956, 2.007, 18.439], [5.127, 2.628, 24.451], [10.369, 2.674, 22.498], [6.762, 5.462, 20.035], [5.127, 5.068, 24.515], [1.098, 0.154, 19.334], [10.368, 7.925, 22.51], [8.624, 7.882, 24.471], [0.983, 0.019, 17.394], [6.875, 2.672, 22.496], [0.315, 2.07, 15.461], [8.626, 1.262, 22.982], [6.82, 2.256, 20.232], [5.129, 6.51, 22.993], [6.878, 3.921, 24.084], [6.226, 5.09, 18.17], [4.74, 9.046, 19.927], [3.416, 3.779, 18.63], [9.787, 1.19, 16.847], [3.377, 9.177, 24.088], [6.879, 5.397, 22.701], [1.628, 10.324, 24.51], [10.441, 7.73, 20.336], [5.126, 10.324, 24.511], [1.624, 7.882, 24.463], [8.628, 5.07, 24.517], [4.287, 5.091, 17.336], [3.518, 2.649, 20.257], [6.877, 9.176, 24.091], [0.797, 4.321, 19.742], [1.627, 6.511, 22.993], [6.878, 0.144, 22.696], [3.374, 7.922, 22.508], [5.273, 6.7, 20.878], [3.3, 0.289, 13.238], [3.418, 8.37, 15.913], [7.999, 4.223, 17.284], [7.602, 5.396, 15.644], [2.754, 1.891, 16.35], [5.354, 3.914, 15.789], [2.319, 10.352, 14.799], [9.933, 4.834, 17.127], [6.727, 1.173, 12.054], [8.826, 10.237, 15.899], [6.441, 1.215, 15.333], [0.377, 4.479, 14.499], [0.195, 7.099, 18.44], [9.934, 9.527, 19.8], [2.324, 5.029, 16.533], [8.529, 7.836, 16.988], [10.397, 0.068, 13.726]]}, "structure_after_r2SCAN": {"cell_angstrom": [10.5, 10.5, 30.0], "elements": "O Si Si Si O O O Si O O O Si Si O Si O Si Si Si O Si O O Si O O O Si Si O O O O O Si O O Si O O Si O O O O Si O O Si O O O O Si O Si O O O Si Si O O Si O O O O O O O O O O O O O O O Hf O O O Hf O O O Hf O O Hf O Hf O O O O Hf O O O Hf O O Hf O O Hf Hf Hf O O O Hf O Hf O O O O O Hf Hf Hf Hf O O O Hf Hf O O Hf O O O Hf Hf Hf O Hf O O O Sc Ba Sc O Ba O O O O O Ba Ba O O O Ba Ba", "tags": "00111100000110111001000110100110001110100111110011010100111110001101111012212111111212121221211121122221122121122121221212122111122212221121222111111111111111111", "positions_angstrom": [[3.377, 3.662, 6.16], [4.443, 4.417, 7.144], [7.195, 6.61, 9.318], [5.253, 1.8, 11.897], [8.043, 7.002, 12.452], [1.392, 6.394, 12.149], [4.053, 10.207, 8.609], [3.452, 9.07, 7.606], [10.32, 10.194, 5.974], [0.429, 7.787, 7.257], [9.6, 4.135, 7.472], [4.04, 8.32, 12.197], [4.934, 10.087, 9.995], [0.727, 4.237, 5.517], [6.194, 5.613, 14.922], [4.329, 0.67, 11.082], [1.107, 7.865, 11.55], [1.226, 7.245, 8.606], [0.24, 4.218, 8.59], [2.583, 4.512, 13.412], [5.361, 7.169, 7.089], [0.87, 9.965, 8.429], [9.397, 2.346, 5.483], [8.616, 8.205, 11.489], [0.769, 1.266, 10.249], [4.699, 8.564, 6.702], [8.422, 2.047, 10.58], [9.644, 3.925, 5.885], [10.428, 0.563, 9.104], [2.394, 8.817, 11.932], [9.098, 10.408, 9.768], [4.219, 6.012, 7.022], [7.773, 5.666, 8.116], [6.551, 6.678, 6.097], [1.345, 2.284, 11.344], [5.0, 3.156, 11.036], [9.946, 4.068, 9.955], [0.819, 9.331, 6.929], [5.414, 6.913, 15.534], [2.749, 7.837, 8.444], [1.814, 3.294, 6.363], [8.302, 7.634, 9.976], [1.978, 1.516, 12.543], [4.65, 9.254, 13.318], [6.186, 5.348, 13.267], [2.876, 5.652, 12.375], [6.019, 4.172, 6.752], [0.948, 5.666, 8.702], [7.755, 0.47, 10.716], [6.479, 0.012, 9.742], [9.992, 1.498, 7.851], [10.162, 8.381, 12.118], [1.41, 1.772, 5.953], [3.786, 3.905, 10.245], [2.364, 9.515, 6.478], [7.235, 5.285, 6.607], [3.896, 6.848, 12.793], [2.343, 3.206, 10.512], [0.741, 7.838, 10.005], [9.177, 3.314, 11.136], [7.256, 5.605, 12.105], [4.112, 3.984, 8.669], [5.928, 7.349, 8.616], [10.37, 1.303, 6.269], [6.683, 5.715, 10.589], [-0.03, 2.915, 12.072], [1.483, 3.366, 7.961], [7.998, 9.664, 11.813], [4.737, 8.633, 10.743], [8.349, 4.358, 12.088], [3.514, 5.349, 10.891], [8.346, 4.826, 5.49], [4.682, 1.822, 13.41], [4.045, 6.407, 22.541], [11.044, 1.156, 22.538], [7.715, 11.128, 19.45], [7.544, 8.934, 22.35], [7.564, 8.108, 18.762], [3.992, 1.874, 18.863], [4.076, 8.49, 20.079], [5.979, 4.727, 20.3], [10.928, 2.664, 18.447], [2.189, 2.662, 20.566], [11.045, 4.933, 23.926], [5.612, 10.829, 16.795], [9.293, 3.639, 24.298], [9.273, 8.005, 20.696], [2.295, 2.269, 22.82], [8.788, 3.013, 16.162], [5.794, 8.891, 24.306], [4.045, 4.931, 23.923], [2.826, 9.74, 19.138], [5.796, 2.268, 22.82], [2.29, 7.714, 20.748], [4.363, 7.444, 18.417], [9.301, 2.521, 20.766], [4.043, 3.68, 22.337], [10.876, 3.653, 20.162], [5.753, 2.226, 20.69], [2.299, 6.079, 24.357], [4.045, 1.153, 22.534], [9.295, 7.525, 22.838], [2.294, 3.639, 24.291], [8.612, 4.779, 19.449], [1.034, 6.179, 17.814], [9.295, 11.336, 24.354], [11.046, 6.409, 22.545], [7.446, 9.354, 20.27], [11.044, 10.188, 23.933], [5.849, 1.049, 18.595], [6.894, 2.854, 18.205], [5.795, 3.638, 24.292], [11.037, 3.684, 22.339], [7.14, 6.251, 19.677], [5.795, 6.078, 24.356], [2.002, 1.055, 18.971], [11.036, 8.936, 22.351], [9.292, 8.892, 24.312], [1.719, 0.902, 17.064], [7.544, 3.682, 22.338], [0.632, 2.48, 15.064], [9.294, 2.272, 22.823], [7.517, 3.131, 20.116], [5.797, 7.52, 22.834], [7.546, 4.931, 23.926], [6.606, 5.772, 17.867], [5.501, 9.956, 19.845], [3.815, 4.514, 18.503], [10.327, 1.705, 16.64], [4.045, 10.187, 23.929], [7.547, 6.407, 22.542], [2.296, 11.334, 24.351], [11.104, 8.705, 20.094], [5.794, 11.334, 24.352], [2.292, 8.892, 24.304], [9.297, 6.08, 24.358], [4.568, 5.852, 17.245], [4.195, 3.5, 20.12], [7.545, 10.186, 23.932], [1.018, 5.398, 19.579], [2.295, 7.522, 22.834], [7.546, 1.154, 22.538], [4.043, 8.932, 22.349], [5.954, 7.6, 20.759], [3.311, 0.232, 13.193], [3.579, 9.097, 16.323], [8.124, 4.511, 17.177], [7.773, 5.602, 15.328], [3.115, 2.902, 15.375], [5.417, 4.381, 15.689], [2.184, 10.223, 14.581], [9.944, 5.599, 16.883], [6.754, 1.241, 11.995], [9.266, 10.698, 15.853], [6.925, 1.612, 15.094], [-0.192, 4.709, 14.331], [0.472, 7.997, 18.178], [10.921, 10.602, 19.791], [2.598, 6.1, 16.568], [8.467, 8.156, 16.536], [10.457, 0.263, 13.588]]}, "run_times": ["melt and quench of 2 cells with the learned potential PET-MAD, 64 runs (161 atoms): 2,143 to 4,355 s each on 4 vCPUs (AMD EPYC, Intel Xeon).", "r²SCAN relaxation, 127 runs (161 atoms): 105 to 1,159 s each on 16 vCPUs (AMD EPYC, Intel Xeon).", "HSE06 single point, 4 runs (161 atoms): 403 to 1,160 s each on 16 vCPUs (AMD EPYC, Intel Xeon)."]}